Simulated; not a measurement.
{"formula": "Hg2Ni2OF6", "space_group": "Fd-3m", "property": "lattice thermal conductivity", "of": {"temperature_K": 300}, "method": {"name": "the phonons' Boltzmann equation with three-phonon, four-phonon and isotope scattering but none by spins, and wave-like tunnelling between branches, on forces from r²SCAN+U", "program": "The DFT code, phono3py 4.13 and FourPhonon 1.3, with our own scripts for the force constants", "known_error": "In our test of r²SCAN near 300 K on 44 crystals that are bonded in three dimensions, it lay typically 13% above single crystals' measured values and 50% above polycrystals', and one in ten was off by a factor of 2. None of those was a metal or a magnet, or held hydrogen."}, "notes": ["The conductivity is a mean over directions, for the perfect lattice as it is at 0 K, whether or not that survives to this temperature.", "The force constants were fitted to the forces in 32 randomly displaced supercells, with Born charges found by perturbation theory with PBEsol+U, on the crystal as relaxed in that, with a U of 6.2 eV on Ni.", "The strongest bonds set the cubic forces' share, which says little of a loosely held atom.", "The carriers' medians are weighted by the heat that each mode carries, and that of the free path needn't be the product of the other two. These medians follow whichever modes still carry the heat, so more scattering can raise them.", "Branches are counted from the lowest at each wavevector.", "The phonons' mesh has 343 wavevectors, and a listed mode's share of the heat is that of all its equivalent wavevectors together. The modes nearest Γ also stand for the longer waves that the mesh misses, so their shares, and those of the lowest frequencies, depend on the mesh.", "Tunnelling between branches is in the conductivity, and is left out of the shares of the heat and of the medians.", "The heat capacity and the diffusivity too are the vibrations' alone.", "Wavevectors q are in the reciprocal axes of the conventional cell.", "The values leave out spin–orbit coupling.", "The remaining notes are on the crystal's structure and ground state.", "In our tests on five chlorides and bromides, the gap in r²SCAN with a U was up to 1.5 eV too narrow. We have tested no fluoride, whose gap may be several eV too narrow.", "With spin–orbit coupling a gap in r²SCAN+U is usually too narrow, so it needn't be nearer the real one than the gap without.", "r²SCAN+U can choose the wrong magnetic order, or give one to a crystal that really has none."], "values": {"conductivity_W_per_m_K": 3.4, "isotopically_pure_conductivity_W_per_m_K": 3.4, "conductivity_in_100_nm_grains_W_per_m_K": 2.5, "frequency_below_which_heat_is_carried_in_100_nm_grains_cm-1": {"50%": 53, "90%": 295}, "percent_of_heat_by_the_lowest_three_branches_in_100_nm_grains": 56, "lattice_thermal_diffusivity_mm2_per_s": 1.2, "isochoric_heat_capacity_MJ_per_m3_K": 2.83, "heat_carriers": {"median_free_path_nm": 27, "median_speed_km_per_s": 1.8, "median_lifetime_ps": 15, "percent_of_heat_capacity_that_carries_half_the_heat": 0.72}, "frequency_below_which_heat_is_carried_cm-1": {"50%": 40, "90%": 255}, "percent_of_heat_by_frequency_cm-1": {"0 to 50": 61, "50 to 100": 14, "100 to 150": 8, "150 to 200": 3, "200 to 250": 3, "250 to 300": 4, "300 to 350": 2, "over 350": 4}, "percent_of_heat_by_branch": {"1": 20, "2": 25, "3": 23, "4": 1, "5": 0, "6": 2, "7 to 66": 27}, "modes_that_carry_the_most_heat": [{"branch": 3, "at": "q = (1/7, 1/7, 1/7)", "equivalent_wavevectors": 8, "frequency_cm-1": 35, "speed_km_per_s": 4.1, "lifetime_ps": 27, "percent_of_heat": 10.1}, {"branch": 3, "at": "q = (2/7, 0, 0)", "equivalent_wavevectors": 6, "frequency_cm-1": 41, "speed_km_per_s": 3.9, "lifetime_ps": 33, "percent_of_heat": 8.2}, {"branch": 1, "at": "q = (1/7, 1/7, 1/7)", "equivalent_wavevectors": 8, "frequency_cm-1": 16, "speed_km_per_s": 2.0, "lifetime_ps": 75, "percent_of_heat": 6.8}, {"branch": 2, "at": "q = (1/7, 1/7, 1/7)", "equivalent_wavevectors": 8, "frequency_cm-1": 16, "speed_km_per_s": 2.0, "lifetime_ps": 75, "percent_of_heat": 6.8}, {"branch": 2, "at": "q = (2/7, 2/7, 0)", "equivalent_wavevectors": 12, "frequency_cm-1": 26, "speed_km_per_s": 1.8, "lifetime_ps": 46, "percent_of_heat": 4.0}, {"branch": 2, "at": "q = (3/7, 1/7, 1/7)", "equivalent_wavevectors": 24, "frequency_cm-1": 30, "speed_km_per_s": 1.8, "lifetime_ps": 21, "percent_of_heat": 3.4}, {"branch": 3, "at": "q = (2/7, 2/7, 0)", "equivalent_wavevectors": 12, "frequency_cm-1": 53, "speed_km_per_s": 3.1, "lifetime_ps": 11, "percent_of_heat": 2.8}, {"branch": 1, "at": "q = (3/7, 1/7, 1/7)", "equivalent_wavevectors": 24, "frequency_cm-1": 29, "speed_km_per_s": 1.7, "lifetime_ps": 16, "percent_of_heat": 2.2}], "heat_capacity_weighted_anharmonic_linewidth_percent_of_frequency": 3.2, "cubic_forces_at_classical_thermal_displacements_percent_of_harmonic": 20, "four_phonon_percent_of_heat_carrying_phonons_scattering": 12, "tunnelling_percent_of_conductivity": 18}, "structure": {"origin_choice": 2, "cell": {"a": 10.363}, "sites": [["Hg", "16c", 0, 0, 0], ["Ni", "16d", 0.5, 0.5, 0.5], ["O", "8a", 0.125, 0.125, 0.125], ["F", "48f", 0.426, 0.125, 0.125]], "relaxed_in": "r²SCAN+U (U = 2.4 eV on Ni)", "starting_structure": "a measured one from the Crystallography Open Database"}, "ground_state": {"method": "r²SCAN+U", "program": "dft", "energy_above_hull_meV_per_atom": 0, "magnetic_order": "antiferromagnetic"}, "notes_on_the_results": {"notes": ["The forces are those of the antiferromagnetic state that was calculated, at 0 K. Its spins then have less symmetry than the crystal, so the fit averages the force constants over their domains, and misses the harmonic forces by 1.8%. Heat that the spins carry is left out, and so is their scattering of phonons. That scattering would lower the lattice's part, above all where the spins are disordered. In our test at 300 K, MnF₂, MnO and MnTe, and NiO and Fe₂O₃ with a U, came out at 0.7 to 1.4 times their measured conductivities, but Cr₂O₃ at 3.4 times.", "The conductivity would be 11% higher without four-phonon scattering, and unchanged in the relaxation-time approximation.", "Our own correction for the longest sound waves, which phono3py's mesh samples poorly, gives 14% of the conductivity.", "The grains' walls are taken to scatter every phonon. The conductivity in grains includes 0.59 W/(m K) of tunnelling, which was calculated again with the walls' scattering added to the modes' widths.", "Tunnelling isn't calculated again for the mean values without four-phonon scattering and with one isotope of each element, but is held at 0.59 W/(m K).", "By the fitted force constants, the lowest optical mode at Γ is 60 cm⁻¹, with 98% of its kinetic energy on Hg; and the lowest mode of the waves that double the cell, at L, is 45 cm⁻¹, moving the atoms mostly across the wavevector, with 90% of its kinetic energy on Hg. A mode can be low because its atoms are heavy, so these shares needn't show which atom is held most loosely.", "A separate calculation of its harmonic spectrum, by frozen waves, found no imaginary mode at its own wavevectors."]}, "run_times": {"this_property": ["Drawing of randomly displaced supercells: 1 s on 4 vCPUs (Intel Xeon).", "r²SCAN+U single point, 36 runs (spin-polarised): from 37 s (66 atoms, 9 k-points) to 4.0 min (110 atoms, 16 k-points) on 16 vCPUs, summing to 63 min.", "PBEsol+U single point, 2 runs (22 atoms, spin-polarised): 19 s (4×4×4 k-mesh) and 32 s (5×5×5 k-mesh) on 4 vCPUs (AMD EPYC).", "PBEsol+U single point (22 atoms, 6×6×6 k-mesh, spin-polarised): 22 s on 16 vCPUs (AMD EPYC).", "PBEsol+U relaxation (22 atoms, 4×4×4 k-mesh, spin-polarised, 4 steps): 12 s on 16 vCPUs (AMD EPYC).", "PBEsol+U single point with band energies, 2 runs (22 atoms, 5×5×5 k-mesh, spin-polarised): 12 s (bands at 4 k-points) and 23 s (bands at 95 k-points) on 16 vCPUs (AMD EPYC).", "PBEsol+U DFPT permittivity and Born charges with their ground state (22 atoms, 75 k-points, further k-points of its own for the field's response, spin-polarised): 1.8 min on 16 vCPUs (AMD EPYC).", "phono3py and FourPhonon, phonon Boltzmann transport with three-phonon scattering and randomly sampled four-phonon processes, after a fit of force constants to given forces (22 atoms, 343 three-phonon q-points): 64 s on 16 vCPUs (AMD EPYC).", "Together these used 18 vCPU-hours."]}}